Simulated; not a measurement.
{"formula": "Bi(HSeO3)(SeO3)", "space_group": "Cc", "property": "point defect", "of": {"defect": "Pb on Bi's site"}, "method": {"name": "HSE06 supercell at one k-point, with the atoms held where r²SCAN+rVV10 left them after a search in PBEsol, and corrected for its size", "program": "VASP 6.6.1, with our DFT code for the band gap and the permittivities, and pydefect 0.10.1 for the correction", "known_error": "Only two deep acceptors' levels were checked, which were 0.06 and 0.13 eV deeper than measured; it binds localised holes less deeply than our study in r²SCAN, by up to 2 eV in the widest gaps."}, "notes": ["Charges from +1 to −1 were calculated, in a supercell of 120 atoms whose images lie 11.0 Å apart. There, at one k-point, VASP relaxed seven defect structures with PBEsol, and then, with r²SCAN+rVV10, the best at each charge that the defect held. A relaxation stops, often at its first step in the second functional, once it is predicted to gain under 4 meV more in the first or 8 meV in the second, and that gain is counted. One that runs out of steps may have up to 50 meV left. The size correction (after Kumagai and Oba) uses a static permittivity of 8.6 to 18.9 by axis.", "Spin–orbit coupling is left out, and could move a level in the 6p shell of Pb by half an eV or more, though hardly one in its 6s shell.", "Only the nearest neighbours are listed, so longer bonds may be left out.", "In such a compound of Bi, HSE06's gap may be too wide as well as too narrow, and the levels' depths err with it.", "The remaining notes are on the crystal's structure and ground state.", "Without spin–orbit coupling, a wide gap in r²SCAN+rVV10 of an oxide of Bi is typically within about 10% of the measured edge of absorption.", "With spin–orbit coupling a gap in r²SCAN+rVV10 is usually too narrow, so it needn't be nearer the real one than the gap without."], "caution": "Some of these results are doubtful; see the notes after them.", "structure": {"cell": {"a": 5.483, "b": 7.547, "c": 13.939, "beta": 89.24}, "sites": [["Bi", "4a", 0, 0.1936, 0], ["H", "4a", -0.0843, 0.1082, 0.7994], ["Se", "4a", 0.456, 0.0667, 0.1404], ["Se", "4a", 0.478, 0.3081, 0.822], ["O", "4a", 0.2599, 0.2468, 0.3576], ["O", "4a", 0.2215, 0.3257, 0.6235], ["O", "4a", 0.3267, 0.3543, 0.9256], ["O", "4a", 0.2435, 0.2313, 0.1299], ["O", "4a", 0.4093, -0.0261, 0.0276], ["O", "4a", 0.5592, 0.5278, 0.789]], "relaxed_in": "r²SCAN+rVV10", "starting_structure": "a calculated one from the Materials Project"}, "values": {"host_band_gap_eV": 4.88, "stable_charges": [1, -1], "further_charges_may_be_stable": true, "transition_levels": [{"charges": "+1/-1", "above_valence_band_eV": 1.07, "below_conduction_band_eV": 3.81}]}, "ground_state": {"method": "r²SCAN+rVV10", "program": "our DFT code", "energy_above_hull_meV_per_atom": 27, "magnetic_order": "none"}, "notes_on_the_results": {"notes": ["VASP then ran HSE06 on four of the defect's structures and on the perfect cell, with the atoms held. Those are the states that were stable in r²SCAN or might become so, and the hybrid hasn't tested any other charge. The valence-band top is the perfect cell's highest level, moved by r²SCAN's step from its k-point to the true top, and the gap of 4.9 eV is HSE06's by our DFT code. These values leave out spin–orbit coupling, which narrows the ground state's gap by 0.75 eV.", "As the Fermi level rises through the gap, the defect's charge goes from +1 to −1. (+1/−1) lies 1.07 eV above the valence-band top and 3.81 eV below the conduction-band bottom. It takes more than one electron at once, but there the charge 0 lies 0.09 eV higher, so near that a negative U isn't shown.", "Counting from the valence-band top, the study from r²SCAN+rVV10's energies, in the same gap, has (+1/0) unsettled at 0.84 eV; (0/−1) at 1.24 eV.", "At a charge of −1, it has 7 O at 2.43 to 2.89 Å and 1 H at 2.93 Å, where Bi had 7 O at 2.21 to 2.93 Å and 1 H at 2.91 Å. At a charge of +1, it has 6 O at 2.19 to 2.27 Å, where Bi had 5 O at 2.21 to 2.44 Å, and one O atom has moved 0.7 Å towards the defect's site.", "The study in r²SCAN traps a hole 1.24 eV from the valence-band top, at a charge of 0. Methods can differ by half an eV or more on such a carrier, even on one structure.", "The remaining notes are on the crystal's structure and ground state.", "The crystal's relaxation moved far from the starting structure."]}, "run_times": {"this_property": ["Our DFT code, r²SCAN single point (20 atoms, 30 k-points): 12 s on 4 vCPUs (Intel Xeon).", "Our DFT code, r²SCAN single point (20 atoms, 144 k-points): 11 s on 16 vCPUs (Intel Xeon).", "Our DFT code, r²SCAN single point with band energies, 2 runs (20 atoms, 30 k-points): 17 s (bands at 45 k-points) and 68 s (bands at 79 k-points) on 16 vCPUs (Intel Xeon).", "Our DFT code, r²SCAN single point with band energies, 2 runs (20 atoms): 22 s (30 k-points, bands at 15 k-points) and 26 s (72 k-points, bands at 4 k-points) on 4 vCPUs (Intel Xeon).", "Our DFT code, HSE06 single point with band energies (20 atoms, 30 k-points, bands at 4 k-points): 14 min on 16 vCPUs (Intel Xeon).", "Our DFT code, r²SCAN DFPT Γ-point phonons, permittivity and Born charges with their ground state (20 atoms, 30 k-points, 144-point k-mesh for the field's response in a reduced basis): 16 min on 16 vCPUs (Intel Xeon).", "pydefect, finite-size charge corrections, 15 runs: 2 to 5 s each on 4 vCPUs (Intel Xeon), summing to 48 s.", "Its runs, timed or not, include those on the perfect crystal, and the semilocal search for the defect's structures."]}}